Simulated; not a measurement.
{"formula": "HfSiO4", "space_group": "I4_1/amd", "property": "a dopant's or impurity's charge states, levels and formation energy", "of": {"defect": "Br on O's site"}, "series": ["Guests on O's site in HfSiO4 (I4_1/amd)", "Br on O's site in different crystals"], "results": {"r²SCAN": {"method": {"name": "r²SCAN supercell at one k-point, searched from several starting structures in PBEsol, corrected for its size, and set against HSE06's band edges, with the energies of the states that are stable or nearly so from a larger supercell of 252 atoms", "program": "VASP 6.6.1 for the supercells and the alignment of the band edges, and our DFT code for the host's permittivities, gap in HSE06 and competing phases, with our own scripts for the search, the relaxations and the size correction", "known_error": "As it's run here, 16 levels of single donors were 0.12 eV from measured ones on average, or 39% of their mean depth. It gave no value for 4 more, which may be the harder ones. The tests of the method as it's run here weren't blind: the calculation, and our rules for which values count, were refined after results on those cases had been seen, though nothing was fitted to them. With earlier builds and no larger supercell, a blind test missed our pass mark on 20 donors, whose depths were 0.15 eV from measured ones on average (75% of the mean depth). Formation energies were checked only for 8 interstitial 3d metals in Si, and were 0.43 eV (16%) from measured ones on average, and mostly too low.", "formation_energies": "They are VASP's, all lowered by 0.06 eV, which is our DFT code's difference from it on single points at a charge of +1, each with its own elements. That is because VASP's PAW files here are lighter."}, "values": {"host_band_gap_in_HSE06_eV": 7.25, "stable_charges": null, "transition_levels": [{"charges": "+1/0", "above_valence_band_eV": null, "below_conduction_band_eV": null}, {"charges": "0/-1", "above_valence_band_eV": null, "below_conduction_band_eV": null}], "formation_energy_with_fermi_level_at_valence_band_top_eV": {"+1": 0.33, "0": null, "-1": 10.14}, "formation_energy_with_fermi_level_in_mid_gap_eV": 3.96, "growth_for_these_energies": {"favours_the_defect": "most", "chemical_potentials_from_elements_at_0_K_eV": {"Br": -1.35, "O": -4.53}, "in_equilibrium_with": ["elemental Si", "solid HfBr₄ (structure by analogy)"]}, "unpaired_electrons": {"+1": 0, "0": 1, "-1": 0}}, "bader_charges": {"method": "Bader's partition of r²SCAN's density in our DFT code, on VASP's structures and spins, in units of e. They are usually much smaller than formal charges.", "by_the_cell's_charge": {"+1": {"guest": -0.66, "atom_that_it_replaces": -1.53, "nearest_neighbours": [{"element": "Hf", "count": 2, "mean_charge": 2.74, "in_the_perfect_crystal": 2.81}, {"element": "Si", "count": 1, "mean_charge": 3.26, "in_the_perfect_crystal": 3.32}]}, "−1": {"guest": -0.57, "atom_that_it_replaces": -1.53, "nearest_neighbours": [{"element": "Hf", "count": 2, "mean_charge": 2.72, "in_the_perfect_crystal": 2.81}, {"element": "Si", "count": 1, "mean_charge": 1.87, "in_the_perfect_crystal": 3.32}, {"element": "O", "count": 6, "mean_charge": -1.53, "in_the_perfect_crystal": -1.53}]}}}, "second_code": {"method": "Our DFT code repeated the stable states in r²SCAN as single points on VASP's structures and spins, with its own PAW files and its own energies of the elements. It then searched each for a lower electronic state, with the spin free and the atoms held. The structures, the band edges, any change in a larger supercell and any hydrogen-like estimate are taken from the first calculation, so those aren't checked. For a localised carrier only the closed shell at its structure was repeated, since its energy is taken from that.", "formation_energy_from_the_elements_in_mid_gap": {"VASP_eV": 7.2, "dft_eV": 7.14, "difference_as_percent": -0.9}, "search_by_charge": {"+1": "It found no state more than 0.05 eV lower.", "−1": "It found no state more than 0.05 eV lower."}}}, "HSE06": {"method": {"name": "HSE06 supercell at one k-point, with the atoms relaxed from where r²SCAN left them after a search in PBEsol, and corrected for its size, with r²SCAN's changes of energy in a larger supercell of 252 atoms", "program": "Our DFT code, after the semilocal runs in VASP 6.6.1, with our own scripts for the search, the relaxations and the size correction", "known_error": "As it's run here, 19 levels of single donors were 0.10 eV from measured ones on average, or 32% of their mean depth. It gave no value for 1 more, which may be the harder ones. The tests of the method as it's run here weren't blind: the calculation, and our rules for which values count, were refined after results on those cases had been seen, though nothing was fitted to them. With an earlier build of VASP, no larger supercell and the atoms held, a blind test missed our pass mark on 20 donors, whose depths were 0.13 eV from measured ones on average (59% of the mean depth)."}, "values": {"host_band_gap_eV": 7.25, "stable_charges": [1, -1], "transition_levels": [{"charges": "+1/-1", "above_valence_band_eV": 4.97, "below_conduction_band_eV": 2.27}]}}, "DD-RSH-CAM": {"method": {"name": "DD-RSH-CAM supercell at one k-point, with the atoms relaxed from where r²SCAN left them after a search in PBEsol, and corrected for its size, with r²SCAN's changes of energy in a larger supercell of 252 atoms", "program": "Our DFT code, after the semilocal runs in VASP 6.6.1, with our own scripts for the search, the relaxations and the size correction", "known_error": "As it's run here, 20 levels of single donors were 0.15 eV from measured ones on average, or 50% of their mean depth, and mostly too deep. The tests of the method as it's run here weren't blind: the calculation, and our rules for which values count, were refined after results on those cases had been seen, though nothing was fitted to them. With an earlier build of VASP, no larger supercell and the atoms held, a blind test missed our pass mark on 17 donors, whose depths were 0.19 eV from measured ones on average (79% of the mean depth)."}, "values": {"host_band_gap_eV": 8.89, "stable_charges": [1, -1], "transition_levels": [{"charges": "+1/-1", "above_valence_band_eV": 6.17, "below_conduction_band_eV": 2.73}]}}}, "formation_energy_from_the_elements_in_mid_gap": {"about": "The guest comes from its element at 0 K, and any atom that it replaces returns to its own, so no compound limits their chemical potentials. The Fermi level is in the middle of HSE06's gap, and each method has its own lowest charge there. The elements have r²SCAN's structures and magnetic orders in each method, but for weak moments and moves worth under 0.05 eV, and any change that r²SCAN found in a larger supercell is added in each. Unless it's noted otherwise, the r²SCAN and rev-vdW-DF2 values are VASP's, shifted by our DFT code's difference from it on single points in r²SCAN. The HSE06 value comes from the same code and supercells as its levels, with no dispersion forces. The rev-vdW-DF2 value comes from single points in VASP on r²SCAN's structures and spins, at each charge within 0.5 eV of the lowest in r²SCAN. HSE06's and rev-vdW-DF2's formation energies haven't been checked against measurements.", "r²SCAN": {"program": "VASP, shifted towards our DFT code", "charge": 1, "energy_eV": 7.14}, "HSE06": {"program": "our DFT code", "charge": 1, "energy_eV": 6.95, "by_charge_with_fermi_level_at_valence_band_top_eV": {"+1": 3.33, "−1": 13.27}}, "rev-vdW-DF2": {"program": "VASP, shifted towards our DFT code", "charge": 1, "energy_eV": 7.16}, "agreement": {"on_the_sign": "they agree", "spread_eV": 0.21, "spread_as_percent_of_the_mean_size": 3}}, "explaining_quantities": {"about": "These are for the first supercell, and the charges that came out stable, except those whose energy is only an estimate. Each functional relaxes from the last one's structure, and stops once it's predicted to gain under 8 meV more (16 in r²SCAN, after its first step), so distances may be a few hundredths of an Å off its own minimum, or still the last one's. One k-point can split bonds that should be equal, by as much as 6% for a soft centre in a narrow gap, and so a splitting of that size doesn't show a real distortion. A guest's move off its site may be false too. Orbitals are Kohn–Sham ones at the supercell's one k-point, which misses the band edges, and count from that functional's own valence-band top with no correction for the cell's charge, so they aren't transition levels. The nearest atoms needn't all be bonded.", "host_band_edges_on_r²SCAN's_structure_with_the_mean_potentials_aligned": {"r²SCAN": {"valence_band_top_eV": 0.0, "conduction_band_bottom_eV": 5.95}, "HSE06": {"valence_band_top_eV": -0.82, "conduction_band_bottom_eV": 6.43}}, "host_static_permittivity_in_r²SCAN_principal_values": [11.6, 11.6, 11.6], "r²SCAN": {"moments_and_shares": "within VASP's atomic spheres", "nearest_atoms_of_the_replaced_atom_Å": {"Si": [1.63]}, "by_charge": {"+1": {"is_settled": false, "nearest_atoms_Å": {"Si": [2.17], "Hf": [2.46, 2.63], "O": [2.67, 2.68]}, "guest_off_its_site_Å": 0.41, "largest_move_of_a_host_atom_Å": 0.58, "the_cell's_moment_μB": 0, "highest_filled_orbital": {"eV": 0.02, "percent_on_the_guest": 9}, "lowest_empty_orbital": {"eV": 5.77, "percent_on_the_guest": 5}}, "0": {"is_settled": false, "nearest_atoms_Å": {"Hf": [2.46, 2.62], "Si": [2.49], "O": [2.6, 2.77, 2.77, 2.78, 2.84, 2.85, 3.01, 3.04]}, "guest_off_its_site_Å": 0.3, "largest_move_of_a_host_atom_Å": 1.06, "percent_of_the_trapped_carrier_on_the_guest": 0}, "-1": {"is_settled": false, "nearest_atoms_Å": {"Hf": [2.47, 2.61], "O": [2.58, 2.76, 2.76, 2.78, 2.84, 2.84, 3.03, 3.04], "Si": [2.63]}, "guest_off_its_site_Å": 0.31, "largest_move_of_a_host_atom_Å": 1.18, "the_cell's_moment_μB": 0, "highest_filled_orbital": {"eV": 2.91, "percent_on_the_guest": 0}, "lowest_empty_orbital": {"eV": 5.91, "percent_on_the_guest": 0}}}}, "HSE06": {"moments_and_shares": "Hirshfeld's and Voronoi's, in our DFT code", "nearest_atoms_of_the_replaced_atom_Å": {"Si": [1.62]}, "by_charge": {"+1": {"nearest_atoms_Å": {"Si": [2.16], "Hf": [2.47, 2.64], "O": [2.66, 2.69]}, "guest_off_its_site_Å": 0.41, "largest_move_of_a_host_atom_Å": 0.59, "the_cell's_moment_μB": 0, "highest_filled_orbital": {"eV": 0.1, "percent_on_the_guest": 22}, "lowest_empty_orbital": {"eV": 7.03, "percent_on_the_guest": 7}}, "-1": {"nearest_atoms_Å": {"Hf": [2.61], "O": [2.58, 2.75, 2.75, 2.78, 2.84, 2.84, 3.04, 3.04], "Si": [2.62]}, "guest_off_its_site_Å": 0.31, "largest_move_of_a_host_atom_Å": 1.17, "the_cell's_moment_μB": 0, "highest_filled_orbital": {"eV": 3.23, "percent_on_the_guest": 0}, "lowest_empty_orbital": {"eV": 7.19, "percent_on_the_guest": 1}}}}, "DD-RSH-CAM": {"moments_and_shares": "Hirshfeld's and Voronoi's, in our DFT code", "nearest_atoms_of_the_replaced_atom_Å": {"Si": [1.61]}, "by_charge": {"+1": {"nearest_atoms_Å": {"Si": [2.15], "Hf": [2.51, 2.64], "O": [2.64]}, "guest_off_its_site_Å": 0.37, "largest_move_of_a_host_atom_Å": 0.6, "the_cell's_moment_μB": 0, "highest_filled_orbital": {"eV": 0.27, "percent_on_the_guest": 36}, "lowest_empty_orbital": {"eV": 8.7, "percent_on_the_guest": 6}}, "-1": {"nearest_atoms_Å": {"Hf": [2.61], "O": [2.58, 2.76, 2.76, 2.78, 2.84, 2.84, 3.04, 3.04], "Si": [2.62]}, "guest_off_its_site_Å": 0.3, "largest_move_of_a_host_atom_Å": 1.17, "the_cell's_moment_μB": 0, "highest_filled_orbital": {"eV": 3.71, "percent_on_the_guest": 0}, "lowest_empty_orbital": {"eV": 8.83, "percent_on_the_guest": 1}}}}}, "structure": {"host": {"relaxed_in": "r²SCAN", "relaxed_by": "our DFT code", "origin_choice": 2, "cell": {"a": 6.581, "c": 5.971}, "sites": [["Hf", "4a", 0, 0.75, 0.125], ["Si", "4b", 0, 0.25, 0.375], ["O", "16h", 0, 0.0654, 0.1948]], "starting_structure": "a measured one from the Crystallography Open Database"}, "defect_in_r²SCAN": {"supercell_vectors_Å": [[6.581, -6.581, 5.971], [6.581, 6.581, 5.971], [-6.581, -6.581, 5.971]], "the_16_nearest_atoms_from_the_guest_by_charge_Å": {"+1, not settled": [["Si", -0.37, 1.81, 1.13], ["Hf", -0.4, -2.33, -0.67], ["Hf", -0.34, 1.34, -2.24], ["O", -0.42, 2.63, -0.22], ["O", -0.36, -0.81, -2.53], ["O", 0.89, -2.23, 1.33], ["O", 1.75, 1.37, -1.74], ["O", 0.88, 1.65, 2.11], ["O", 1.69, -2.09, -1.03], ["O", -1.56, -2.12, 1.28], ["O", 2.92, 0.08, 0.46], ["O", -1.6, 1.5, 2.06], ["Si", -0.34, -2.05, 2.37], ["O", -2.37, 1.27, -1.68], ["Si", 2.95, 1.3, -0.62], ["O", -2.42, -2.03, -1.03]], "0, not settled": [["Hf", 0.03, -2.33, -0.78], ["Si", 0.03, 2.19, 1.19], ["O", 0.03, 2.57, -0.39], ["Hf", 0.02, 1.27, -2.29], ["O", -1.21, 1.49, 2.0], ["O", 0.02, -0.87, -2.63], ["O", 1.26, 1.47, 1.99], ["O", -1.21, -2.27, 1.22], ["O", 1.25, -2.26, 1.21], ["O", -2.04, 1.26, -1.82], ["O", 2.09, 1.25, -1.82], ["Si", 0.02, -2.14, 2.27], ["O", -2.03, -2.14, -1.13], ["O", 2.08, -2.13, -1.13], ["O", -3.21, 0.01, 0.37], ["O", 3.25, 0.01, 0.37]], "-1, not settled": [["Hf", 0.01, -2.33, -0.8], ["O", 0.01, 2.55, -0.41], ["Hf", 0.0, 1.29, -2.27], ["Si", 0.01, 2.32, 1.23], ["O", -1.22, 1.47, 1.99], ["O", 1.23, 1.46, 1.99], ["O", 0.0, -0.86, -2.64], ["O", -1.23, -2.26, 1.21], ["O", 1.24, -2.26, 1.21], ["O", -2.07, 1.27, -1.82], ["O", 2.08, 1.27, -1.82], ["Si", 0.0, -2.15, 2.27], ["O", -2.05, -2.13, -1.14], ["O", 2.06, -2.13, -1.14], ["O", -3.23, 0.03, 0.36], ["O", 3.24, 0.03, 0.36]]}}}, "notes": {"on all the methods": ["Charges from +1 to −1 were calculated, in a supercell of 96 atoms whose images lie 11.1 Å apart. There, at one mean-value k-point, away from Γ, VASP relaxed 35 defect structures with PBEsol, and then, with r²SCAN, the best at each charge that the defect held. A relaxation stops, often at its first step in the second functional, once it is predicted to gain under 4 meV more in the first or 8 meV in the second (16 after its first step), and that gain is counted. One that runs out of steps may have up to 50 meV left. The size correction (after Kumagai and Oba) uses a static permittivity of 11.6. Of the structures in PBEsol, 20 began from random distortions, at charges of +1, 0 and −1. Where PBEsol left other forms near the best there, the lowest few were relaxed in r²SCAN too. Last, three in PBEsol began from the best structure of a nearby charge. That stage found no clearly lower state that is counted.", "Only the nearest neighbours are listed, so longer bonds may be left out.", "Every value leaves out spin–orbit coupling, which in r²SCAN hardly changes the host's gap.", "The host was relaxed with its symmetry kept. On a coarser k-mesh that both codes took, VASP's gap with the supercell's PAW files differs from our DFT code's in HSE06 by −0.108 eV (−1.5%), and in DD-RSH-CAM by −0.195 eV (−2.2%). The conduction-band bottom is set by our DFT code's gap, so depths below it from VASP's cells would change by as much against VASP's own.", "DD-RSH-CAM's share of exact exchange comes from the electronic permittivity in r²SCAN, and wasn't made self-consistent. Fitted to the screening in the random-phase approximation on r²SCAN's bands, its inverse range is 1.49 Å⁻¹.", "The search can still miss a lower structure. In 91 settled defects of a random sample, twelve further random starting structures at each charge that they held lowered the least energy at some Fermi level by over 0.1 eV in 11, in r²SCAN's first supercell. The median of those falls was 0.4 eV (17% of the gap), and the largest 1.9 eV. Counting unstable charges too, 27 of 424 states fell by over 0.1 eV. This record's values include no such further random structures.", "To scale any error here, 0.1 eV is 1.4% of this crystal's gap in HSE06. The tests and other runs of ours that the methods' notes cite mostly used earlier builds of the programs."], "on r²SCAN": ["Aligned by the mean electrostatic potential, HSE06's valence-band top lies 0.82 eV below r²SCAN's, and its conduction-band bottom 0.48 eV above r²SCAN's, whose gap is 5.95 eV with the supercell's settings. Unless it is said below, a deep level stays put while those edges move, so its depth changes by that edge's shift.", "With r²SCAN, VASP also relaxed the states that are stable or nearly so in a larger supercell, of 252 atoms whose images lie 14.5 Å apart, and corrected them likewise. That changed their energies by −0.15 eV at +1, −0.15 eV at 0, −0.17 eV at 0 with the electron trapped and −0.15 eV at −1. The results include those changes, while the structures and the relaxation that follows a capture are the first cell's. Any other charge takes the change of the nearest one that was repeated without a trapped carrier. Counting from the valence-band top, the first cell alone gave (+1/0) at 4.79 eV; (0/−1) unsettled at 5.02 eV. Not all of that is settled. A still larger cell might move the formation energy by up to as much again, either way.", "The charges' crossing (+1/−1) lies 4.91 eV above the valence-band top.", "At a charge of +1, it has 1 Si at 2.17 Å and 2 Hf at 2.46 to 2.63 Å, where O had 1 Si at 1.62 Å and 2 Hf at 2.12 to 2.26 Å, and lies 0.4 Å off the site. At a charge of −1, it has 2 Hf at 2.47 to 2.61 Å, 6 O at 2.58 to 2.84 Å and 1 Si at 2.63 Å, where O had 1 Si at 1.62 Å, 2 Hf at 2.12 to 2.26 Å and 6 O at 2.43 to 2.83 Å, and lies 0.3 Å off the site, and one Si atom has moved 1.2 Å away from the defect's site. At a charge of 0 the defect has the localised electron. 26% of its orbital is on one Si, with 55% in all on six O nearby. The Si's 3 bonds to O, of 1.58 Å, lengthen by 0.05 Å, and its bond to Br, of 2.17 Å, lengthens by 0.33 Å. The Si moves 0.48 Å relative to those neighbours. A bond forms between two Si, which close from 3.09 to 2.50 Å.", "The following capture's numbers are only for information, and aren't settled, since the energy of one of its two charges isn't. At a charge of 0 the defect can capture a hole from the valence-band top, which frees 4.77 eV. The atoms then move, by 5.0 amu^½ Å in mass-weighted distance, and give 2.17 eV to phonons, so the emission peaks at 2.60 eV. Of that relaxation, 0.31 eV is the correction for the cell's size, mostly for the ions' polarisation beyond it. The motion and its forces are only those within the cell. By the forces that set off that motion, the phonons' mean energy is 68 meV, and so the Huang–Rhys factor is 32. That makes the band 0.90 eV wide at half its height in the cold, and 0.97 eV at 300 K. The two states' parabolas cross 0.78 eV up, which is the classical barrier to capture without light. Any error in HSE06's gap passes into these energies.", "At a charge of 0 the electron is loosely trapped. In our tests such ones came out up to 1.1 eV deeper than in HSE06, so that charge's energy and levels aren't settled.", "These numbers aren't settled, and are only for information. The charges that came out stable are +1, 0 and −1. With the Fermi level at the valence-band top, the formation energy came out at 5.10 eV at a charge of 0. A localised carrier's energy is from an orbital of the distorted cell without it, and moves with its band edge from r²SCAN to HSE06. Counted from the valence-band top, the runs put the level (+1/0) at 4.77 eV and the level (0/−1) at 5.04 eV.", "Br₂ and O₂ are taken as no richer than at 1000 K and 1 bar, and all else is at 0 K.", "The supercell's shape and volume were held, and the strain around this Br reaches its images, so the formation energies may be too high or too low.", "HSE06 often makes so wide a gap too narrow, by a few tenths of an eV or, in the widest, by over 2 eV, so levels may lie further from one edge or both than is given, and one just inside the true gap may be missed. The edges' error also passes into the formation energies of charged states, and of those with a shallow or localised carrier.", "The chemical potentials rest on energies at 0 K in r²SCAN, by our DFT code, of the elements, the host and any competing phases, each relaxed within its symmetry and searched for lower magnetic states in small cells. Those phases were picked from lists of known and predicted crystals by earlier calculations and learned potentials' estimates, so one may have been missed. Unmeasured cells that seem to be only the host with a little of the guest weren't counted.", "The formation energy depends only on the difference between the two chemical potentials, and other pairs may give the same.", "The potentials depend on a compound of which our lists have no measured structure. If it isn't really so stable, the defect would usually cost less.", "Between the charges +1 and −1 this Br's Bader charge changes by only 0.09 e, so the carriers that make that difference probably lie mostly on the host's atoms."], "on HSE06": ["Our DFT code then relaxed the perfect cell and four of the defect's structures in HSE06, on the same lattice. The perfect cell's atoms moved by up to 0.01 Å, which gained 0.07 eV, and the defect's structures were given the same moves beforehand. The valence-band top and the gap of 7.24 eV are HSE06's by our DFT code for the crystal's own cell, whose atoms were relaxed likewise, but on a k-mesh and with its symmetry kept. That hardly changed the gap.", "At each structure's end our DFT code searched for a lower electronic state, with the net spin free. The atoms were held in that search, so it can miss a state that is lower only once they have moved. For the states that count it found none more than 0.03 eV lower.", "With r²SCAN, VASP also relaxed the states that are stable or nearly so in a larger supercell, of 252 atoms whose images lie 14.5 Å apart, and corrected them likewise. That changed their energies by −0.15 eV at +1, −0.17 eV at 0 and −0.15 eV at −1. HSE06 wasn't run in that cell, and its energies at those charges are given the same changes. Any other charge takes the change of the nearest one that was repeated without a trapped carrier. Where its own electron is spread and not trapped, that state takes the change of the one without it.", "As the Fermi level rises through the gap, the defect's charge goes from +1 to −1. (+1/−1) lies 4.97 eV above the valence-band top and 2.27 eV below the conduction-band bottom. It takes more than one electron at once (negative U), and there the charge 0 lies 0.23 eV higher.", "Counting from the valence-band top, the study from r²SCAN's energies, in the same gap, has (+1/0) at 4.77 eV; (0/−1) unsettled at 5.04 eV. That study's energy at a charge of 0 isn't plain r²SCAN's, whose self-interaction tends to spread a carrier. The trapped electron's energy is taken from its orbital, as calculated in the same structure without that carrier. Not all of that study's levels are settled.", "At a charge of +1, it has 1 Si at 2.16 Å and 2 Hf at 2.47 to 2.64 Å, where O had 1 Si at 1.62 Å and 2 Hf at 2.12 to 2.26 Å, and lies 0.4 Å off the site.", "The defect's own relaxation in HSE06 gained 0.02 eV at +1, 0.01 eV at 0 and 0.02 eV at −1. With self-interaction taken out, the study in r²SCAN traps an electron 2.48 eV from the conduction-band bottom, at a charge of 0. Methods can differ by half an eV or more on such a carrier, even on one structure.", "The following capture's numbers are only for information, and aren't settled, since one of its two states isn't counted as stable. At a charge of −1 the defect can capture a hole from the valence-band top, which frees 4.75 eV. The atoms then move, by 2.2 amu^½ Å in mass-weighted distance, and give 1.69 eV to phonons, so the emission peaks at 3.05 eV. Of that relaxation, 0.29 eV is the correction for the cell's size, mostly for the ions' polarisation beyond it. The motion and its forces are only those within the cell. By the forces that set off that motion, the phonons' mean energy is 86 meV, and so the Huang–Rhys factor is 20. That makes the band 0.90 eV wide at half its height in the cold, and 0.93 eV at 300 K. The two states' parabolas cross 1.4 eV up, which is the classical barrier to capture without light. Any error in HSE06's gap passes into these energies. This capture is at the level (0/−1), 4.75 eV above the valence-band top and 2.50 eV below the conduction-band bottom. That isn't among the levels above, since the state at a charge of 0 misses being stable by 0.23 eV where it comes nearest. In that state, with one unpaired electron and 50% of the atoms' spin on two Si, it has 1 Si at 2.47 Å, 2 Hf at 2.48 to 2.62 Å and 6 O at 2.58 to 2.85 Å, where O had 1 Si at 1.62 Å, 2 Hf at 2.12 to 2.26 Å and 6 O at 2.42 to 2.83 Å, and lies 0.3 Å off the site, and one Si atom has moved 1.0 Å away from the defect's site.", "HSE06 often makes so wide a gap too narrow, by a few tenths of an eV or, in the widest, by over 2 eV, so levels may lie further from one edge or both than is given, and one just inside the true gap may be missed."], "on DD-RSH-CAM": ["Our DFT code then relaxed the perfect cell and four of the defect's structures in DD-RSH-CAM, on the same lattice. The perfect cell's atoms moved by up to 0.01 Å, which gained 0.30 eV, and the defect's structures were given the same moves beforehand. The valence-band top and the gap of 8.89 eV are DD-RSH-CAM's by our DFT code for the crystal's own cell, whose atoms were relaxed likewise, but on a k-mesh and with its symmetry kept. That narrowed the gap by 0.03 eV. DD-RSH-CAM's share of exact exchange falls from 100% at short range to 27% at long range, which is the inverse of the crystal's electronic permittivity, and is half way between at 0.3 Å. Where a band edge is made of d levels whose shell isn't full, DD-RSH-CAM's gap can be far too wide: by 1 to 3 eV in the monoxides from MnO to NiO (Liu et al., 2020, J. Phys.: Condens. Matter 32, 015502). In our tests it is 0.7 eV too wide in TiO₂, whose shell is empty, and in LiCoO₂, whose cobalt has no moment, it is 6.5 eV where HSE06 gives 4.2.", "At each structure's end our DFT code searched for a lower electronic state, with the net spin free. The atoms were held in that search, so it can miss a state that is lower only once they have moved. For the states that count it found none more than 0.03 eV lower.", "With r²SCAN, VASP also relaxed the states that are stable or nearly so in a larger supercell, of 252 atoms whose images lie 14.5 Å apart, and corrected them likewise. That changed their energies by −0.15 eV at +1, −0.17 eV at 0 and −0.15 eV at −1. DD-RSH-CAM wasn't run in that cell, and its energies at those charges are given the same changes. Any other charge takes the change of the nearest one that was repeated without a trapped carrier. Where its own electron is spread and not trapped, that state takes the change of the one without it.", "As the Fermi level rises through the gap, the defect's charge goes from +1 to −1. (+1/−1) lies 6.17 eV above the valence-band top and 2.73 eV below the conduction-band bottom. It takes more than one electron at once (negative U), and there the charge 0 lies 0.23 eV higher.", "Counting from the valence-band top, the study from r²SCAN's energies, in HSE06's gap of 7.2 eV, has (+1/0) at 4.77 eV; (0/−1) unsettled at 5.04 eV. That puts (+1/0) 2.48 eV below HSE06's conduction-band bottom. That study's energy at a charge of 0 isn't plain r²SCAN's, whose self-interaction tends to spread a carrier. The trapped electron's energy is taken from its orbital, as calculated in the same structure without that carrier. Not all of that study's levels are settled.", "At a charge of +1, it has 1 Si at 2.15 Å and 2 Hf at 2.51 to 2.64 Å, where O had 1 Si at 1.61 Å and 2 Hf at 2.13 to 2.26 Å, and lies 0.4 Å off the site.", "The defect's own relaxation in DD-RSH-CAM gained 0.03 eV at +1, 0.02 eV at 0 and 0.02 eV at −1. With self-interaction taken out, the study in r²SCAN traps an electron 2.48 eV from the conduction-band bottom, at a charge of 0. Methods can differ by half an eV or more on such a carrier, even on one structure.", "The following capture's numbers are only for information, and aren't settled, since one of its two states isn't counted as stable. At a charge of −1 the defect can capture a hole from the valence-band top, which frees 5.94 eV. The atoms then move, by 2.2 amu^½ Å in mass-weighted distance, and give 1.84 eV to phonons, so the emission peaks at 4.10 eV. Of that relaxation, 0.29 eV is the correction for the cell's size, mostly for the ions' polarisation beyond it. The motion and its forces are only those within the cell. By the forces that set off that motion, the phonons' mean energy is 88 meV, and so the Huang–Rhys factor is 21. That makes the band 0.95 eV wide at half its height in the cold, and 0.98 eV at 300 K. The two states' parabolas cross 2.3 eV up, which is the classical barrier to capture without light. Any error in DD-RSH-CAM's gap passes into these energies. This capture is at the level (0/−1), 5.94 eV above the valence-band top and 2.95 eV below the conduction-band bottom. That isn't among the levels above, since the state at a charge of 0 misses being stable by 0.23 eV where it comes nearest. In that state, with one unpaired electron and 36% of the atoms' spin on one Si, it has 1 Si at 2.47 Å, 2 Hf at 2.49 to 2.62 Å and 7 O at 2.58 to 3.01 Å, where O had 1 Si at 1.61 Å, 2 Hf at 2.13 to 2.26 Å and 7 O at 2.40 to 2.83 Å, and lies 0.3 Å off the site, and one Si atom has moved 1.0 Å away from the defect's site."]}, "run_times": ["HSE06 single point, with a search for lower states, in our DFT code, 2 runs (96 atoms): 658 to 1,542 s each on 8 vCPUs (AMD EPYC, Intel Xeon).", "HSE06 relaxation, with a search for lower states, in our DFT code, 5 runs (96 atoms): 410 to 2,949 s each on 8 vCPUs (AMD EPYC, Intel Xeon).", "HSE06 band edges of the host in our DFT code (12 atoms): 18 s on 16 vCPUs (AMD EPYC).", "HSE06 relaxation of the host's own cell in our DFT code (12 atoms): 39 s on 8 vCPUs (AMD EPYC).", "HSE06 band edges of the host in our DFT code (12 atoms): 88 s on 8 vCPUs (Intel Xeon).", "DD-RSH-CAM single point, with a search for lower states, in our DFT code, 2 runs (96 atoms): 839 to 947 s each on 8 vCPUs (AMD EPYC).", "DD-RSH-CAM relaxation, with a search for lower states, in our DFT code, 5 runs (96 atoms): 620 to 5,330 s each on 8 vCPUs (AMD EPYC, Intel Xeon).", "DD-RSH-CAM band edges of the host in our DFT code (12 atoms): 33 s on 16 vCPUs (AMD EPYC).", "DD-RSH-CAM relaxation of the host's own cell in our DFT code (12 atoms): 637 s on 8 vCPUs (Intel Xeon).", "DD-RSH-CAM band edges of the host in our DFT code (12 atoms): 148 s on 8 vCPUs (Intel Xeon).", "HSE06 single point of a reference in our DFT code, 2 runs (2 to 4 atoms): 10 to 15 s each on 8 vCPUs (AMD EPYC).", "r²SCAN single point, with a search for lower states, in our DFT code, 4 runs (96 atoms): 58 to 126 s each on 8 vCPUs (AMD EPYC, Intel Xeon).", "r²SCAN single point of a reference in our DFT code, 2 runs (2 to 4 atoms): 4 to 9 s each on 8 vCPUs (AMD EPYC, Intel Xeon)."]}